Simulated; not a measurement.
{"formula": "Cr3P", "space_group": "Pm-3n", "property": "magnetic ground state among collinear orders", "method": {"name": "r²SCAN", "program": "dft", "known_error": "On metals of V to Ni other than oxides and halides in our tests, it told rightly whether a magnet has a net moment or is an antiferromagnet in 82 of 96, made strong magnets' net moments 14% too large on average, and gave moments to 13 of 22 that have no magnetic order. Its competing phases and elements may have used any of our builds. Put on one zero, their energies agreed within 0.13 meV per atom in nine of ten, but about one magnetic run in fifty ended in another state."}, "notes": ["The moments are spins alone, and a site's is that within a sphere whose radius is about 0.4 of its atom's shortest bond.", "r²SCAN puts the magnetic metals Cr, Fe and Co too low in energy beside many of their compounds, so one that has been made can seem unstable, most of all where that element is among its competing phases.", "Plain r²SCAN's moments in the antiferromagnetic metals that we tested were about right where the measured ones are large, but 1 to 2 μB too high where those are about 2 μB or less. Plain r²SCAN also gives moments, small or large, to many metals that have no magnetic order."], "caution": "Some of these results are doubtful; see the notes after them.", "values": {"magnetic_order": "antiferromagnetic", "kind_of_order_is_decided_in_this_method": false, "net_moment_μB_per_formula_unit": 0.0, "site_moments_μB": {"Cr": [0.29, -0.29]}, "list_of_orders": [{"order": "spins opposed in all of the Cr–Cr pairs at 2.21 Å and all of the bridged Cr–Cr pairs at 4.43 Å (0.4 μB on only 1/3 of the Cr)", "energy_meV_per_magnetic_atom": -0.1}, {"order": "spins opposed in all of the Cr–Cr pairs at 2.21 Å and none of the bridged Cr–Cr pairs at 4.43 Å (0.3 μB on only 1/3 of the Cr)", "energy_meV_per_magnetic_atom": 0.0}, {"order": "no moments", "energy_meV_per_magnetic_atom": 0}]}, "structure": {"cell": {"a": 4.425}, "sites": [["Cr", "6c", 0.25, 0, 0.5], ["P", "2a", 0, 0, 0]], "relaxed_in": "r²SCAN", "starting_structure": "a calculated one from the Alexandria database"}, "ground_state": {"method": "r²SCAN", "program": "dft", "energy_above_hull_meV_per_atom": 128}, "notes_on_the_results": {"notes": ["By their coarse meshes of k-points, the list's energies can be several meV off.", "Another structure of this formula, one built by analogy with a form of V₃P, in space group P4_2/n, lies 84 meV per atom below the crystal.", "Another structure of this formula, one from the Materials Project in space group I-4, lies 79 meV per atom below the crystal.", "The magnetic order is undecided, since the lowest states are too close to rank with confidence. The values are for one of them. Spins are opposed in all of the Cr–Cr pairs at 2.21 Å and in half at 2.71 Å. The spins form alternating (111) layers, 1.3 Å apart. DFT often gives a metal weak moments that the real one lacks, so this one's may not be real.", "This is the lowest state found from 17 collinear starts. The list's distances and energies, per Cr, are from rougher runs with fewer k-points, on the structure relaxed from parallel spins. The order that ends lowest has all of Cr–Cr at 2.21 Å, half at 2.71 Å and none of bridged Cr–Cr at 4.43 Å opposed. With the full k-points, and relaxed only where that promised a gain, this state lies 0.2 meV per Cr below the state without moments. Relaxing this order promised next to no gain, so its structure is the one to which the parallel start relaxed."]}}